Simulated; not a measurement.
{"formula": "Ca2MgO3", "space_group": "P-3m1", "property": "Bader charges", "method": {"name": "r²SCAN, with Bader's analysis of the density", "program": "our DFT code", "known_error": "In our tests on over 100 crystals, our DFT code's and VASP's mean charges of an element differed by 0.01 e in the median, and by about 0.3 e at most, in perchlorates, where our DFT code's match a calculation with all the electrons."}, "notes": ["Sites are numbered by element in the order of the structure's list, and are given only where an element's atoms differ by 0.05 e or more.", "A Bader charge is not an oxidation state: in a salt it's usually smaller, and in an alloy it also counts how the atoms share the space.", "Our own script averages the atoms' charges, and gives any maximum of the density on a bond between two like atoms of a non-metal or metalloid to those atoms.", "The remaining notes are on the crystal's structure and ground state.", "The gap in r²SCAN is typically 20 to 30% too narrow, by our tests."], "values": {"mean_charges_e": {"Ca": 1.51, "Mg": 1.74, "O": -1.59}, "charges_of_unlike_sites_e": {"O1": -1.51, "O2": -1.62}, "mean_basin_volumes_Å3": {"Ca": 11.1, "Mg": 5.1, "O": 15.4}}, "structure": {"cell": {"a": 3.257, "c": 7.999}, "sites": [["Ca", "2d", "1/3", "2/3", 0.323], ["Mg", "1a", 0, 0, 0], ["O", "1b", 0, 0, 0.5], ["O", "2d", "1/3", "2/3", 0.8536]], "relaxed_in": "r²SCAN", "starting_structure": "a calculated one from the Open Quantum Materials Database"}, "ground_state": {"method": "r²SCAN", "program": "our DFT code", "energy_above_hull_meV_per_atom": 80, "magnetic_order": "none"}, "run_times": {"this_property": ["Our DFT code, r²SCAN single point with Bader charges (6 atoms, 576 k-points): 5 s on 4 vCPUs (AMD EPYC)."]}}